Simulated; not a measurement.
{"formula": "P2Se5", "space_group": "P2_1/c", "property": "relaxed structure and ground state", "method": {"name": "rev-vdW-DF2", "program": "VASP 6.6.1", "in_general": "The crystal is relaxed with density functional theory in VASP, a plane-wave PAW code, using rev-vdW-DF2, a nonlocal van der Waals functional, with spin. DFT starts from a learned potential's guess (PET-MAD or PET-OMat) where that lies near the starting structure, and from the starting structure too where the guess goes far. A few collinear magnetic orders are tried wherever a moment survives, and the relaxation keeps the starting symmetry unless such an order lowers it. All this is at 0 K, for perfectly ordered crystals, without zero-point energy, spin–orbit coupling or a Hubbard U. VASP gives the energies, forces and stresses, and our own optimiser moves the atoms and the cell, with the stress corrected for the finite cutoff."}, "values": {"volume_Å3_per_atom": 25.84, "density_g_per_cm3": 4.19, "formation_energy_eV_per_atom": 0.015, "band_gap_eV": 0.91, "least_direct_gap_eV": 0.92, "magnetic_order": "none"}, "structure": {"cell": {"a": 6.938, "b": 20.136, "c": 5.638, "beta": 113.3}, "sites": [["P", "4e", 0.2239, 0.0457, 0.2967], ["P", "4e", 0.2302, 0.1659, 0.7388], ["Se", "4e", 0.0573, 0.694, 0.1281], ["Se", "4e", 0.0679, 0.6071, 0.4345], ["Se", "4e", 0.2316, 0.0517, 0.7053], ["Se", "4e", 0.4876, 0.6934, 0.8582], ["Se", "4e", 0.4821, 0.6055, 0.1546]], "relaxed_in": "rev-vdW-DF2", "starting_structure": "a measured one from the Crystallography Open Database", "before_relaxation": {"space_group": "P2_1/c", "cell": {"a": 6.944, "b": 20.42, "c": 5.836, "beta": 114.15}, "sites": [["P", "4e", 0.2165, 0.0462, 0.2966], ["P", "4e", 0.2263, 0.1668, 0.6957], ["Se", "4e", 0.0584, 0.6918, 0.1571], ["Se", "4e", 0.0705, 0.6048, 0.4359], ["Se", "4e", 0.2267, 0.0569, 0.6822], ["Se", "4e", 0.495, 0.6908, 0.8925], ["Se", "4e", 0.4959, 0.6034, 0.1653]]}}, "measured": ["Measured at 295 K: a = 6.944 Å, b = 20.420 Å, c = 5.836 Å and β = 114.15° (Blachnik et al., Acta Crystallographica C, 1994; COD 2009739). The relaxed volume is 4.2% smaller. In the measured cell, the relaxed fractional coordinates put every atom within 0.25 Å of its measured place. One P atom's 3 nearest Se in the measured crystal lie at a mean of 2.25 Å, and in the relaxed one the same atoms lie at a mean of 2.30 Å. One Se atom's nearest Se in the measured crystal lies at 2.39 Å, and in the relaxed one those two lie 2.44 Å apart. Either the calculation or the measurement may be at fault, since published coordinates are often much less sure than the cell."], "notes_on_the_results": {"notes": ["Relaxed P₂Se₅: space group P2_1/c, 28 atoms in the primitive cell, 25.84 Å³ per atom, 4.19 g/cm³", "Neighbours: P1 and P2 have 3 Se at 2.29 to 2.31 Å. Se1, Se2, Se4 and Se5 have 1 P at 2.29 to 2.30 Å and 1 Se at 2.44 to 2.45 Å (P–Se–Se 102 to 103°). Se3 has 2 P at 2.29 and 2.31 Å (98° apart).", "The strongest bonds, judged by their lengths, form separate P₂Se₅ groups, and the shortest contact between those is P–Se at 3.36 Å.", "Formation energy: 0.015 eV per atom, from black P (space group Cmce; measured enthalpies usually start from red P or else from white P, which lies higher) and trigonal Se (space group P3_121).", "Magnetism: no moments survive from a start with parallel spins.", "Band gap (rev-vdW-DF2): 0.91 eV, indirect, from a point near k = (0.01, 0.05, −0.47) to a point near k = (0.04, 0, 0.41). At their nearest, the two edges' k-points lie 0.07 Å⁻¹ apart. The least direct gap is 0.92 eV, at a point near k = (0.01, 0.03, −0.43). Here k is in the reciprocal axes of the conventional cell."]}, "run_times": {"this_calculation": ["VASP, rev-vdW-DF2 single point (28 atoms, 9 k-points, spin-polarised, light settings): 87 s on 32 vCPUs (Intel Xeon).", "The learned potential PET-OMat, finite-difference Hessian to precondition DFT's relaxation, 2 runs (28 atoms): 10 to 14 s each on 4 vCPUs (AMD EPYC).", "VASP, rev-vdW-DF2 relaxation, 2 runs (28 atoms): 4.4 min (30 k-points, 3 steps) and 8.8 min (9 k-points, 10 steps) on 32 vCPUs (AMD EPYC).", "VASP, rev-vdW-DF2 single point with band energies (28 atoms, 30 k-points, bands at 135 k-points): 7.5 min on 32 vCPUs (Intel Xeon).", "Together these used 12 vCPU-hours."]}}